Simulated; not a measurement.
{"formula": "C15H13F", "space_group": "Cc", "property": "point defect", "of": {"defect": "C vacancy", "site": ["C", "4a", 0.0523, 0.0901, 0.1128]}, "method": {"name": "DD-RSH-CAM supercell at one k-point, with the atoms held where r²SCAN+rVV10 left them after a search in PBEsol, and corrected for its size", "program": "VASP 6.6.1, with our DFT code for the band gap and the permittivities, and pydefect 0.10.1 for the correction"}, "notes": ["VASP then ran DD-RSH-CAM on four of the defect's structures and on the perfect cell, with the atoms held. Those are the states that were stable in r²SCAN or might become so, and the hybrid hasn't tested any other charge. The valence-band top is the perfect cell's highest level, moved by r²SCAN's step from its k-point to the true top, and the gap of 5.8 eV is DD-RSH-CAM's by our DFT code. DD-RSH-CAM's share of exact exchange falls from 100% at short range to 34% at long range, which is the inverse of the crystal's electronic permittivity, and is half way between at 0.4 Å.", "Only the nearest neighbours are listed, so longer bonds may be left out.", "The remaining notes are on the crystal's structure and ground state.", "In a crystal of molecules, the gap in r²SCAN+rVV10 was typically 35 to 45% narrower than by G₀W₀ in our tests."], "caution": "Some of these results are doubtful; see the notes after them.", "values": {"host_band_gap_eV": 5.83, "stable_charges": [0, -1, -2], "further_charges_may_be_stable": true, "transition_levels": [{"charges": "0/-1", "above_valence_band_eV": 5.56, "below_conduction_band_eV": 0.27}, {"charges": "-1/-2", "above_valence_band_eV": 5.59, "below_conduction_band_eV": 0.23}]}, "structure": {"cell": {"a": 7.68, "b": 17.236, "c": 8.01, "beta": 92.86}, "sites": [["C", "4a", 0, 0.0322, 0], ["C", "4a", 0.0069, 0.2703, 0.5576], ["C", "4a", 0.0523, 0.0901, 0.1128], ["C", "4a", 0.1819, 0.2661, 0.5575], ["C", "4a", 0.2371, 0.1378, 0.7001], ["C", "4a", 0.2416, 0.3942, 0.4235], ["C", "4a", 0.2718, 0.1904, 0.5732], ["C", "4a", 0.291, 0.3361, 0.5386], ["C", "4a", 0.3241, 0.0671, 0.7116], ["C", "4a", 0.3456, 0.4591, 0.4036], ["C", "4a", 0.3718, 0.291, 0.0524], ["C", "4a", 0.3987, 0.1708, 0.4608], ["C", "4a", 0.4499, 0.3443, 0.6307], ["C", "4a", 0.4456, 0.0472, 0.596], ["C", "4a", 0.4832, 0.0997, 0.4706], ["H", "4a", 0.0118, 0.5084, 0.1038], ["H", "4a", 0.0791, 0.4145, 0.8805], ["H", "4a", 0.0804, 0.0188, 0.4859], ["H", "4a", 0.1743, 0.0848, 0.1859], ["H", "4a", 0.1223, 0.3877, 0.3472], ["H", "4a", 0.1433, 0.1525, 0.792], ["H", "4a", 0.2793, 0.2795, 0.9469], ["H", "4a", 0.2969, 0.2904, 0.1651], ["H", "4a", 0.2977, 0.028, 0.813], ["H", "4a", 0.3077, 0.5024, 0.3105], ["H", "4a", 0.4306, 0.212, 0.3648], ["H", "4a", 0.4273, 0.3485, 0.0385], ["H", "4a", 0.4933, 0.2989, 0.717], ["F", "4a", 0.4316, 0.1583, 0.058]], "relaxed_in": "r²SCAN+rVV10", "starting_structure": "a measured one from the Crystallography Open Database"}, "ground_state": {"method": "r²SCAN+rVV10", "program": "our DFT code", "energy_above_hull_meV_per_atom": 170, "magnetic_order": "none"}, "notes_on_the_results": {"notes": ["Charges from +2 to −2 were calculated, in a supercell of 116 atoms whose images lie 9.4 Å apart. There, at one mean-value k-point, away from Γ, VASP relaxed ten defect structures with PBEsol, and then, with r²SCAN+rVV10, the best at each charge that the defect held. A relaxation stops, often at its first step in the second functional, once it is predicted to gain under 4 meV more in the first or 8 meV in the second, and that gain is counted. One that runs out of steps may have up to 50 meV left. The size correction (after Kumagai and Oba) uses a static permittivity of 2.8 to 3.3 by axis. Of three sites it is on the one that is lowest at a charge of 0, by 0.49 and 2.62 eV in PBEsol. Its other charges were started only there, and on another site its levels may differ. Of the 15 sites that C has, only three were calculated.", "A charge of +1 isn't counted, since its last carriers may belong to the host, and stay near the defect only in so small a cell. But it may be a real state of the defect.", "As the Fermi level rises through the gap, the defect's charge seems to go from +1 to 0, then −1, then −2. (+1/0) isn't settled, and came out 0.56 eV above the valence-band top and 5.27 eV below the conduction-band bottom. (0/−1) lies 5.56 eV above the valence-band top and 0.27 eV below the conduction-band bottom. (−1/−2) lies 5.59 eV above the valence-band top and 0.23 eV below the conduction-band bottom.", "Counting from the valence-band top, the study from r²SCAN+rVV10's energies, in HSE06's gap of 4.2 eV, has no level in the gap.", "At a charge of 0, one H atom nearby moves 1.9 Å, into the empty site, and then has 1 C at 1.10 Å, while one other H atom moves 1.2 Å, and 3 atoms have between them formed 1 C–H bond of 1.10 Å and 1 C–C bond of 1.50 Å. At a charge of −1, with one unpaired electron and 77% of the atoms' spin on five C, one H atom nearby moves 1.9 Å away from the site, and then has 1 C at 1.11 Å, while 2 other H atoms move 1.2 to 1.8 Å towards the site, and 4 atoms have between them formed 1 C–H bond of 1.11 Å and 1 C–C bond of 1.40 Å. At a charge of +1, with one unpaired electron and 71% of the atoms' spin on three C, one H atom nearby moves 1.9 Å, into the empty site, and then has 1 C at 1.10 Å, while 2 other H atoms move 1.0 to 1.2 Å, and 3 atoms have between them formed 1 C–H bond of 1.10 Å and 1 C–C bond of 1.49 Å. At a charge of −2, one H atom nearby moves 1.8 Å away from the site, and then has 1 C at 1.11 Å, while 2 other H atoms move 1.1 to 1.8 Å towards the site, and 4 atoms have between them formed 1 C–H bond of 1.11 Å and 1 C–C bond of 1.40 Å.", "At a charge of +1, DD-RSH-CAM leaves a force of 1.2 eV/Å, net of any in the perfect cell, on an atom, so that state might gain up to some tenths of an eV by relaxing.", "That near the conduction-band bottom, and at so high a charge, (−1/−2) may not lie in the gap at all, given the error of the correction for the cell's size.", "The charge −1 is stable by only 0.02 eV, which is within this method's error, so it may not be stable at all. In our tests on seven alkali halides, DD-RSH-CAM's gap was within 0.45 eV of the measured one in five, and 0.8 and 1.3 eV too wide in the two fluorides. So this gap may be too wide, and levels may lie nearer one edge or both than is given.", "The remaining notes are on the crystal's structure and ground state.", "Its volume ends 6% smaller than in the measured structure from which it began. The calculation leaves out thermal and zero-point expansion."], "on_the_method": {"known_error": "This sort of defect wasn't checked systematically, but donors' levels deeper than 0.1 eV were 0.4 eV from measured ones on average, and anion vacancies' 0.2 eV."}}, "run_times": {"this_property": ["Our DFT code, r²SCAN DFPT permittivity and Born charges with their ground state (58 atoms, 3×3×3 k-mesh, further k-points of its own for the field's response): 17 s on 16 vCPUs (AMD EPYC).", "Our DFT code, RPA@r²SCAN dielectric matrix at one q-point with its ground state (58 atoms, 1 k-point, 2,209 empty bands, 100 eV screening cutoff): 1.8 min on 16 vCPUs (Intel Xeon).", "Our DFT code, DD-RSH-CAM single point (58 atoms, 12 k-points): 4.5 min on 16 vCPUs (Intel Xeon).", "Our DFT code, DD-RSH-CAM's screened stand-in single point with band energies (58 atoms, 12 k-points, bands at 2 k-points): 2.6 min on 16 vCPUs (AMD EPYC).", "Our DFT code, r²SCAN single point, 2 runs (58 atoms): 8 s (3×3×3 k-mesh) and 33 s (90 k-points) on 16 vCPUs.", "Our DFT code, r²SCAN single point with band energies, 3 runs (58 atoms): from 10 s (36 k-points, bands at 4 k-points) to 32 s (3×3×3 k-mesh, bands at 65 k-points) on 16 vCPUs (AMD EPYC), summing to 56 s.", "Our DFT code, HSE06 single point with band energies (58 atoms, 12 k-points, bands at 2 k-points): 2.3 min on 16 vCPUs (AMD EPYC).", "Our DFT code, r²SCAN DFPT Γ-point phonons, permittivity and Born charges with their ground state (58 atoms, 3×3×3 k-mesh, further k-points of its own for the field's response): 3.0 min on 16 vCPUs (AMD EPYC).", "pydefect, finite-size charge corrections, 15 runs: 2 to 3 s each on 4 vCPUs, summing to 37 s.", "Its runs, timed or not, include those on the perfect crystal, and the semilocal search for the defect's structures."]}}